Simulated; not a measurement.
{"formula": "SrCuSn2Se4", "space_group": "Cmcm", "property": "optical response and colour of a metal", "method": {"name": "r²SCAN+rVV10", "program": "dft", "known_error": "In our tests on 21 metals, its reflectance near 633 nm missed the measured one by 4 percentage points in the median, but by 19 to 28 in copper, TiN and AuAl₂, and in an earlier test by 38 in VN."}, "notes": ["The spectrum is that of independent particles, without local fields or spin–orbit coupling. The free electrons' damping isn't calculated, but taken as 0.1 eV. The transitions between bands are smeared by 0.1 eV, and their lifetimes, which would smooth peaks and dips, are left out.", "A reflectance is a flat surface's at normal incidence, and the colour is that of its mirror reflection in daylight. They and ε are means over polarisations. The film is free-standing and has that mean ε, and the sunlight is AM1.5G. The sphere is far smaller than the wavelength, and a value for a range is a mean over photon energy.", "The lowest plasmon is taken as the first energy at which ε₁ rises through zero with an ε₂ under 2, or under 5 if that zero is sharp. The strongest peak of energy loss can lie far higher. Over 8 eV ε₁ often grazes zero, so the plasmon can be many eV wide, and another zero could have counted. Its energy hasn't been tested against measurement."], "values": {"unscreened_plasma_energy_of_free_electrons_eV": 2.39, "least_unscreened_plasma_energy_over_polarisations_eV": 1.91, "polarisation_of_plasmon_and_onset": "along c", "lowest_plasmon_eV": 15.09, "interband_onset_eV": null, "reflectance_percent": {"450 nm": 44, "550 nm": 38, "633 nm": 32, "650 nm": 31}, "permittivity_at_633_nm": {"ε1": 12, "ε2": 3.5}, "interband_ε2": {"0.5 eV": 10, "0.75 eV": 6.9, "1 eV": 5.6, "1.25 eV": 4.0, "1.5 eV": 4.1, "2 eV": 3.5, "3 eV": 19, "5 eV": 9.6}, "colour_CIELAB": {"L*": 67, "a*": -3, "b*": -8, "C*": 9}, "sunlight_absorbed_by_an_opaque_piece_percent": 65, "daylight_through_a_10_nm_film_percent": 43, "width_of_hyperbolic_range_eV": 0.0, "absorption_of_a_small_sphere_in_water_um2_per_um3": {"400 to 700 nm": 5.9, "700 to 1350 nm": 4.6}, "mean_interband_ε2_from_800_to_2500_nm": 5.9}, "structure": {"cell": {"a": 4.157, "b": 13.465, "c": 14.368}, "sites": [["Sr", "4c", 0, 0.1081, 0.25], ["Cu", "4c", 0, 0.8433, 0.25], ["Sn", "8f", 0, 0.3663, 0.0573], ["Se", "4a", 0, 0, 0], ["Se", "4c", 0, 0.4349, 0.25], ["Se", "8f", 0, 0.2759, 0.6218]], "relaxed_in": "r²SCAN+rVV10", "starting_structure": "a calculated one from the Alexandria database"}, "ground_state": {"method": "r²SCAN+rVV10", "program": "dft", "energy_above_hull_meV_per_atom": 70, "magnetic_order": "none"}, "notes_on_the_results": {"notes": ["The free electrons' plasma energy is 2.39 eV (1.9 along a, 2.0 along b and 3.1 along c). The plasmon is given for light polarised along c, where the crystal conducts best. That polarisation's ε₁ first rises through zero at 0.91 eV, but with an ε₂ of 5.8 that is too damped to count as a plasmon. The lowest zero that is sharp, or has little loss, is the plasmon at 15.09 eV.", "Up to 8 eV, the mean ε₂ of the transitions between bands has a local peak of 19 at 3.1 eV. For light polarised along c, the ε₂ of the transitions between bands is already over 1 at 0.3 eV, the lowest energy that is looked at, so no onset is given. A clear window, in which it stays under 1 just above the plasmon, is looked for only where the plasmon lies under 5 eV.", "At 633 nm, depending on the polarisation, it reflects 34% along a, 32% along b and 30% along c, a contrast of 4 points.", "Between 0.5 and 5 eV, a small sphere of it in water absorbs with its most prominent peak at 0.85 eV, where its cross-section for each volume is 7.8 μm² per μm³ and ε is −1.7 + 6.5i for the polarisation that absorbs most. By 5 eV that cross-section has risen further, to 51. The sphere's plasmon needs ε₁ near −3.5 and a small ε₂.", "From 3.89 eV to 5.04 eV, ε₁ is negative for one polarisation and positive for another, and that is the widest of several such stretches. But to count as hyperbolic it has to be larger in size than ε₂ in both, and no such range is 0.05 eV wide. Within that stretch it comes nearest at 4.79 eV, where ε is −0.53 + 8.2i along a, −1.9 + 9.6i along b and 2.0 + 10i along c."]}, "run_times": {"this_property": ["r²SCAN+rVV10 single point with independent-particle optics (16 atoms, 225 k-points, 243 bands, k·p interpolation between the k-points): 89 s on 16 vCPUs (Intel Xeon)."]}}